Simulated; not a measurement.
{"formula": "TlPdUSe3", "space_group": "Cmcm", "property": "refractive index and optical absorption", "method": {"name": "r²SCAN+rVV10 by independent particles, moved to HSE06's gap, without excitons, local fields, phonons or spin–orbit coupling", "program": "dft", "known_error": "We have no test on magnets, and in our tests on 54 other crystals with direct gaps over 1.2 eV, it missed the refractive index measured below the gap by 3% on average."}, "notes": ["Spin–orbit coupling, which is left out, splits a partly filled f shell, and may change the gap and this spectrum markedly.", "The onsets share the error of HSE06's gap. We have no test on such magnets, and in our tests on four magnetic dioxides of actinides HSE06 missed the measured gap by 0.3 eV on average.", "The remaining notes are on the crystal's structure and ground state.", "A partly filled 5f shell has several states in r²SCAN, and a calculation can end in one that is up to 0.1 eV per atom above the lowest, with another gap and another ranking of the magnetic orders.", "The ground state's moments on uranium are the spins alone, without the orbital moments that spin–orbit coupling brings. The real moments on uranium, and their order, may be quite different, or they may vanish.", "r²SCAN puts the filled 5f levels of uranium too high and the empty ones too low, so the real gap may be much wider than r²SCAN's.", "r²SCAN+rVV10 can choose the wrong magnetic order, or give one to a crystal that really has none."], "caution": "Some of these results are doubtful; see the notes after them.", "values": {"refractive_index_at_long_wavelengths": 4.05, "electronic_permittivity": 16.4, "refractive_index_at_589_nm": 3.26, "refractive_index_at_589_nm_by_polarisation": {"along a": 3.36, "along b": 3.16, "along c": 3.26}, "birefringence_at_long_wavelengths": 0.641, "birefringence_at_589_nm": 0.218, "abbe_number": null, "onset_of_direct_absorption_at_1_per_μm_eV": 0.73, "onset_above_band_gap_eV": 0.16, "onset_of_direct_absorption_at_10_per_μm_eV": 0.87, "direct_absorption_at_589_nm_per_μm": 19, "efficiency_of_an_ideal_solar_cell_0.5_μm_thick_by_direct_absorption_percent": 16.4}, "structure": {"cell": {"a": 4.078, "b": 13.864, "c": 10.663}, "sites": [["Tl", "4c", 0, 0.2451, 0.25], ["Pd", "4c", 0, 0.5584, 0.25], ["U", "4a", 0, 0, 0], ["Se", "4c", 0, 0.9425, 0.25], ["Se", "8f", 0, 0.3638, 0.5364]], "relaxed_in": "r²SCAN+rVV10", "starting_structure": "a calculated one from the Open Quantum Materials Database"}, "ground_state": {"method": "r²SCAN+rVV10", "program": "dft", "energy_above_hull_meV_per_atom": 0, "magnetic_order": "antiferromagnetic"}, "notes_on_the_results": {"notes": ["Every transition is moved up by 0.28 eV, which makes the least direct gap 0.73 eV, as in HSE06. The band gap in HSE06 is 0.57 eV, and without phonons nothing is absorbed between the two.", "The transition across r²SCAN+rVV10's least direct gap is weak: its Kane energy 2|p|²/m is 0.01 eV, as a mean over polarisations (0.00 along a, 0.03 along b and 0.00 along c). The first transition at that point whose mean Kane energy is 1 eV or more lies 2.47 eV higher.", "The polarisations' onsets lie close together: their spread, from where one reaches 1 per μm to where all do, is 0.04 eV.", "Up to 8 eV, the mean ε₂, smoothed by 0.1 eV, has peaks of 18 at 1.1 eV and 10 at 4.3 eV.", "Light of 589 nm lies above the direct gap, so the index there is the real part of a complex one, which we haven't tested and which can change fast with the wavelength. The mean index rises by 0.0995 from 656 to 486 nm, for an Abbe number of 22.8, which doesn't count, since the crystal absorbs at or near those wavelengths.", "Sunlight (AM1.5G) offers 63.6 mA/cm² above the band gap of 0.57 eV, of which a film 500 nm thick on a mirror, with no reflection at its front, absorbs 58.4 by direct transitions. With only the radiative loss of a perfect absorber with that gap, a film's efficiency would be 16.4%.", "In a magnet one shift for all transitions is crude, and those within an ion's own shell, which colour many such crystals, are missing. Its magnetic order, with its orbitals, has less symmetry than the given structure, and so adds to any difference between polarisations. Domains, or warmth, would average that part out. With Tl and uranium, spin–orbit coupling could lower the edge by anything from almost nothing to about 1.2 eV, and no value from this spectrum is corrected for that. If p, d or f levels of Tl and uranium form a band edge, spin–orbit coupling mixes them, which can brighten a weak or forbidden transition, though not one that parity forbids. r²SCAN+rVV10 misplaces the f levels of uranium, so the transitions from or to them are unreliable.", "The remaining notes are on the crystal's structure and ground state.", "The ground state's band edges weren't searched for again with spin–orbit coupling, so its gap with that may be too wide."]}, "run_times": {"this_property": ["HSE06 single point with band energies, with its SCF unconverged (24 atoms, 12 k-points, bands at 11 k-points, spin-polarised): 4.4 min on 32 vCPUs (Intel Xeon).", "HSE06 single point with band energies, 2 runs (24 atoms, 12 k-points, bands at 11 k-points, spin-polarised): 28 to 54 min each on 32 vCPUs (Intel Xeon).", "PBEsol+U single point, with its SCF unconverged (24 atoms, 4 k-points, spin-polarised): 3.3 min on 4 vCPUs (Intel Xeon).", "PBEsol+U single point, 2 runs (24 atoms, 4 k-points, spin-polarised): 50 s to 9.4 min each on 4 vCPUs (Intel Xeon).", "PBEsol+U search for the lowest filling of the orbitals (24 atoms, 4 k-points, spin-polarised, light settings): 14 min on 4 vCPUs (Intel Xeon).", "r²SCAN+rVV10 single point with independent-particle optics (24 atoms, 72 k-points, 178 empty bands, k·p interpolation between the k-points, spin-polarised): 53 min on 32 vCPUs (Intel Xeon).", "r²SCAN+rVV10 single point with independent-particle optics (24 atoms, 72 k-points, 1 k-point for the optics, 98 empty bands, spin-polarised): 22 min on 16 vCPUs (Intel Xeon).", "Together these used 82 vCPU-hours."]}}